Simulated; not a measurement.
{"formula": "BeCdGe2P4", "space_group": "I-4", "property": "doping limits", "method": {"name": "r²SCAN supercells of the charged native defects, at one k-point, corrected for their size, and set against HSE06's band edges", "program": "VASP 6.6.1, with our DFT code for the band edges and the permittivity, and pydefect 0.10.1 for the correction", "known_error": "Where two crystals' limits differed by 0.75 eV or more, the one with the lower value had reached the higher measured carrier density in 26 of 26 p-type pairs, mostly against three oxides, and 36 of 47 n-type ones, and in wide gaps the limits can be too hopeful by 0.7 eV or more."}, "notes": ["The limits are from vacancies of Be, Cd, Ge and P; interstitial Be, Cd, Ge and P; the antisites P on Be, P on Cd, P on Ge, Be on P, Cd on P, Ge on Be, Ge on Cd, Be on Ge, Cd on Ge and Ge on P. Net charges are in brackets, with any spin. With its electrons paired, each is taken at its usual charges, or, if it has none, at growing charges of both signs, up to one that is too great for it, and beyond 4 only as far as its ions' full charges lead. Unpaired electrons are tried where one of those states has a level for them. A listed state needn't be the defect's stable one anywhere in the gap, and at a high charge may include carriers that the host traps beside it. The supercell has 48 atoms, and its images lie 10.1 Å apart. There, at one mean-value k-point, away from Γ, VASP relaxed 89 defect structures with PBEsol, and then, with r²SCAN, each defect's best at each charge that it held. A relaxation stops, often at its first step in the second functional, once it is predicted to gain under 4 meV more in the first or 8 meV in the second, and that gain is counted. One that runs out of steps may have up to 50 meV left. The size correction (after Kumagai and Oba) uses a static permittivity of 12.0 to 12.4 by axis.", "A limit is the Fermi level at which the first of these native defects costs nothing, and says nothing of whether a dopant dissolves or is shallow.", "The remaining notes are on the crystal's structure and ground state.", "The gap in r²SCAN is typically 20 to 30% too narrow, by our tests."], "structure": {"cell": {"a": 5.444, "c": 10.735}, "sites": [["Be", "2a", 0, 0, 0], ["Cd", "2c", 0, 0.5, 0.25], ["Ge", "2b", 0, 0, 0.5], ["Ge", "2d", 0, 0.5, 0.75], ["P", "8g", 0.2247, 0.2538, 0.8854]], "relaxed_in": "r²SCAN", "starting_structure": "a calculated one from the Open Quantum Materials Database"}, "values": {"host_band_gap_eV": 1.72, "p_type_limit_above_valence_band_eV": 0.27, "n_type_limit_below_conduction_band_eV": 0.16, "growth_for_these_limits": "the best for each doping"}, "ground_state": {"method": "r²SCAN", "program": "our DFT code", "energy_above_hull_meV_per_atom": 44, "magnetic_order": "none"}, "notes_on_the_results": {"notes": ["Aligned by the mean electrostatic potential, HSE06's valence-band top lies 0.28 eV below r²SCAN's, and its conduction-band bottom 0.18 eV above r²SCAN's, whose gap is 1.26 eV with the supercell's settings. The chemical potentials are bounded by the crystal's competing phases, calculated in our DFT code with r²SCAN at 0 K. Any lower form of its own formula is ignored. These energies put the crystal 44 meV per atom above its competing phases of other formulas, so it is taken as level with them, which narrows the chemical potentials' range or fixes them.", "p-type limit: 0.27 eV, counted from the valence-band top into the gap. With the Fermi level there, Ge on Cd (2+) costs nothing. By HSE06's edges that is too near the edge to tell whether p-type doping is hindered. This is with chemical potentials, counted from the elements at 0 K, of −0.75 eV for Be, −0.07 eV for Cd, −0.07 eV for Ge and −0.27 eV for P, in equilibrium with solid BeGeP₂ from the Materials Project, solid CdGeP₂ from the Materials Project, solid CdP₂ from the Materials Project and solid Cd₃P₂ from the Materials Project.", "In that growth, with the Fermi level at the valence-band top, the formation energies, in the order in which the donors would pin it, are −0.55 eV for Ge on Cd (2+), −0.30 eV for Ge on Be (2+), 0.07 eV for P on Ge (+), 0.97 eV for P on Cd (3+), 1.22 eV for P on Be (3+), 0.86 eV for interstitial Be (2+), 1.05 eV for Cd on P (2+, spin 1/2), 1.23 eV for P on Cd (2+, spin 1/2), 1.26 eV for P on Be (2+, spin 1/2), 0.65 eV for Ge on Be (+, spin 1/2), 1.97 eV for Cd on P (3+), 0.84 eV for Ge on Cd (+, spin 1/2), 2.86 eV for interstitial P (3+), 3.81 eV for interstitial Ge (4+), 1.92 eV for interstitial Cd (2+), 3.07 eV for interstitial Ge (3+, spin 1/2), 1.05 eV for Cd on P (+), 1.22 eV for the P vacancy (+), 2.61 eV for interstitial Ge (2+), 2.97 eV for interstitial P (2+, spin 1/2), 1.62 eV for P on Be (+), 1.83 eV for interstitial Be (+, spin 1/2), 1.89 eV for P on Cd (+), 1.94 eV for interstitial P (+), 2.37 eV for Be on P (+), 3.11 eV for interstitial Cd (+, spin 1/2) and 3.51 eV for interstitial Ge (+, spin 1/2). Where a defect costs more at a greater charge, by these energies it never takes that charge with the Fermi level in the gap. Ge on Cd (2+) has 4 P at 2.37 Å, where Cd had 4 P at 2.50 Å.", "n-type limit: 0.16 eV, counted from the conduction-band bottom into the gap. With the Fermi level there, the Be vacancy (2−) and Cd on Ge (2−) cost nothing. By HSE06's edges that is too near the edge to tell whether n-type doping is hindered. This is with chemical potentials, counted from the elements at 0 K, of −1.14 eV for Be, −0.46 eV for Cd, 0.00 eV for Ge and −0.11 eV for P, in equilibrium with elemental Ge, solid BeGeP₂ from the Materials Project and solid CdGeP₂ from the Materials Project.", "In that growth, with the Fermi level at the conduction-band bottom, the formation energies, in the order in which the acceptors would pin it, are −0.32 eV for the Be vacancy (2−), −0.32 eV for Cd on Ge (2−), −0.30 eV for Be on Ge (2−), 0.21 eV for the Cd vacancy (2−), 0.36 eV for Ge on P (−), 1.28 eV for the P vacancy (3−), 1.87 eV for the Ge vacancy (4−), 1.87 eV for the Ge vacancy (3−, spin 1/2), 0.70 eV for the P vacancy (−), 2.25 eV for Be on P (3−), 0.85 eV for Cd on Ge (−, spin 1/2), 0.93 eV for the Be vacancy (−, spin 1/2), 0.99 eV for Be on Ge (−, spin 1/2), 3.34 eV for interstitial P (3−), 2.65 eV for Be on P (2−, spin 1/2), 1.95 eV for Cd on P (−), 2.37 eV for interstitial P (−) and 2.66 eV for Be on P (−). Where a defect costs more at a greater charge, by these energies it never takes that charge with the Fermi level in the gap. Around the Be vacancy (2−), its 4 nearest P (at first 2.22 Å away) move about 0.05 Å inwards.", "The P vacancy (3+), the P vacancy (2+), Be on P (3+), Be on P (2+), Cd on P (5+) and Cd on P (4+) are left out, since each doesn't hold that charge here, and takes electrons from the valence band or from distant atoms. The P vacancy (2−), interstitial P (2−), Cd on P (3−) and Cd on P (2−) are left out, since each doesn't hold that charge here, and gives electrons to the conduction band or to distant atoms. Whether a defect holds a charge was tested only in PBEsol or r²SCAN, so a state that is left out might be held with the Fermi level between r²SCAN's band edge and HSE06's. Both limits lie beyond r²SCAN's own band edges, so such a state could pin the Fermi level sooner. A hole or an electron in a wide orbital that is made of a band's own states is taken to move with that band's edge from r²SCAN to HSE06. The formation energies above include that change, which is 0.18 eV for interstitial Cd (+, spin 1/2), 0.56 eV for interstitial Ge (4+), 0.28 eV for interstitial Ge (3+, spin 1/2), 0.56 eV for Cd on P (3+), 0.18 eV for Ge on Cd (+, spin 1/2), 0.28 eV for the Be vacancy (−, spin 1/2), 0.28 eV for Be on Ge (−, spin 1/2) and 0.28 eV for Cd on Ge (−, spin 1/2)."]}, "run_times": {"this_property": ["Our DFT code, r²SCAN single point (8 atoms, 75 k-points): 9 s on 4 vCPUs (Intel Xeon Platinum 8259CL).", "Our DFT code, HSE06 single point with band energies (8 atoms, 5×5×5 k-mesh, bands at 4 k-points): 77 s on 16 vCPUs (Intel Xeon).", "Our DFT code, r²SCAN single point with band energies (8 atoms, 128 k-points, bands at 4 k-points): 9 s on 4 vCPUs (Intel Xeon).", "Our DFT code, r²SCAN DFPT Γ-point phonons, permittivity and Born charges with their ground state (8 atoms, 5×5×5 k-mesh, further k-points of its own for the field's response): 23 s on 16 vCPUs (AMD EPYC).", "pydefect, finite-size charge corrections, 134 runs: 1 to 3 s each on 4 vCPUs (AMD EPYC), summing to 5.4 min.", "Its runs, timed or not, include those on the perfect crystal, and any on an element, but not those behind its hull of competing phases."]}}